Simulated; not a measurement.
{"formula": "Rb3Ho2TmTe6", "space_group": "C2/m", "property": "relaxed structure and formation energy", "method": {"name": "r²SCAN+rVV10", "program": "our DFT code"}, "notes": ["A learned potential took the relaxation's first steps, and DFT finished it. No distortion of lower symmetry was looked for, except any that an order of spins or orbitals brings, so the crystal may be unstable against one.", "The hull is built from a list of measured and predicted phases of these elements, in the same method. Most of those were relaxed by a learned potential and then loosely by DFT, which in a few left the potential's cell as it was.", "A label such as Rb1 counts that element's sites, in the structure's order.", "The formation energy is relative to bcc Rb, hcp Ho (taken without spin, though weak 5d moments would lower that metal by about 20 meV per atom in r²SCAN with 4f frozen), hcp Tm (taken without spin, though weak 5d moments would lower that metal by about 25 meV per atom in r²SCAN with 4f frozen) and trigonal Te.", "Our list of phases has no other structure of this formula, so none was compared.", "Ho and Tm are calculated as trivalent, with their 4f electrons held in the core, so those moments and levels are left out. Their PAW files are pslibrary's, regenerated with an added f projector that was set by agreement with VASP.", "Holding 4f in the core leaves false steps in formation energy from one lanthanide to the next. The energy above the hull mostly cancels these steps. A frozen 4f shell overstates the lanthanides' contraction. In our r²SCAN tests against measured cells, insulators' volumes were typically 2% too large with Pr or Nd and 1 to 2% too small with Dy to Tm, against 0.5% too large with Y, La or Lu. Tm's empty 4f level may really lie below the conduction band, and narrow the gap.", "The gap in r²SCAN+rVV10 is typically 20 to 30% too narrow, by our tests."], "values": {"formation_energy_eV_per_atom": -1.635, "energy_above_hull_meV_per_atom": 0, "band_gap_eV": 1.6, "gap_is_direct": false, "least_direct_gap_eV": 2.25, "density_g_per_cm3": 5.83, "volume_Å3_per_atom": 36.12, "magnetic_order_without_4f_moments": "none", "dimensions_of_bonding": 3, "is_polar": false, "nearest_neighbours_Å": {"Tm–Te": 3.06, "Ho–Te": 3.08, "Rb–Te": 3.6}, "neighbours": {"Rb1": "6 Te (4 at 3.60 and 2 at 3.61 Å) [RbTe₆ octahedron, angles 76 to 104°]", "Rb2": "6 Te (4 at 3.60 and 2 at 3.61 Å) [RbTe₆ octahedron, angles 76 to 104°]", "Ho": "6 Te at 3.08 Å [HoTe₆ octahedron, angles 87 to 93°]", "Tm": "6 Te at 3.06 Å [TmTe₆ octahedron]", "Te1": "1 Tm at 3.06 Å, 2 Ho at 3.08 Å and 3 Rb (2 at 3.60 and 1 at 3.61 Å)", "Te2": "1 Tm at 3.06 Å, 2 Ho at 3.08 Å and 3 Rb (2 at 3.60 and 1 at 3.61 Å)"}, "lowest_mixture_of_other_formulas": [{"formula": "RbHoTe2", "space_group": "R-3m", "share_of_atoms": 0.667, "formation_energy_eV_per_atom": -1.641, "structure_is_by_analogy": true}, {"formula": "RbTmTe2", "space_group": "P6_3/mmc", "share_of_atoms": 0.333, "formation_energy_eV_per_atom": -1.619, "structure_is_by_analogy": true}], "energy_above_that_mixture_meV_per_atom": -1}, "structure": {"cell": {"a": 7.706, "b": 13.347, "c": 8.811, "beta": 106.95}, "sites": [["Rb", "2a", 0, 0, 0], ["Rb", "4g", 0, 0.3326, 0], ["Ho", "4h", 0, 0.1666, 0.5], ["Tm", "2d", 0, 0.5, 0.5], ["Te", "4i", 0.2354, 0, 0.7003], ["Te", "8j", 0.2324, 0.3343, 0.7]], "relaxed_in": "r²SCAN+rVV10", "before_relaxation": {"source": "a calculated one from the Alexandria database", "space_group": "C2/m", "cell": {"a": 7.797, "b": 13.505, "c": 8.934, "beta": 106.91}, "sites": [["Rb", "2a", 0, 0, 0], ["Rb", "4g", 0, 0.3327, 0], ["Ho", "4h", 0, 0.1666, 0.5], ["Tm", "2d", 0, 0.5, 0.5], ["Te", "4i", 0.2346, 0, 0.698], ["Te", "8j", 0.2317, 0.3342, 0.6978]]}}, "notes_on_the_results": {"notes": ["Through its 6 Te, Ho shares edges with 3 Ho and 3 Tm. Through its 6 Te, Tm shares edges with 6 Ho. That count leaves out Rb.", "No moments survive from a start with parallel spins.", "The band gap is indirect, from Γ to the zone-boundary point k = (0, 1, 0). The least direct gap lies at a point near k = (0, 0.85, 0). The calculation leaves out spin–orbit coupling, which may narrow its gap. In our tests on 257 tellurides, it took 0.2 eV off the gap in the median, and up to 0.6. Here k is in the reciprocal axes of the conventional cell.", "A further run with spin–orbit coupling gave no result, since in it the electrons did not reach self-consistency."], "on_the_method": {"known_error": "On compounds with a large volume per atom in our tests, it missed measured formation enthalpies by 0.06 eV per atom and volumes by 1.7% on average. Its competing phases and elements may have used any of our builds. Put on one zero, their energies agreed within 0.13 meV per atom in nine of ten, but about one magnetic run in fifty ended in another state."}}, "run_times": {"relaxation_and_ground_state": ["The learned potential PET-OMat, first guess at the structure, which DFT may not use (12 atoms): 7 s on 4 vCPUs (AMD EPYC).", "Our DFT code, r²SCAN+rVV10 single point (12 atoms, 3×3×3 k-mesh, spin-polarised): 37 s on 4 vCPUs (Intel Xeon).", "Our DFT code, r²SCAN+rVV10 relaxation, 2 runs (12 atoms): 21 s (3×3×3 k-mesh, 5 steps) and 21 s (100 k-points, 2 steps) on 16 vCPUs (Intel Xeon).", "Our DFT code, r²SCAN+rVV10 single point with band energies, 3 runs (12 atoms, 3×3×3 k-mesh): from 11 s (bands at 31 k-points) to 22 s (bands at 81 k-points) on 16 vCPUs (Intel Xeon), summing to 50 s."]}}